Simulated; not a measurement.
{"formula": "Ag5F", "space_group": "Cmmm", "property": "relaxed structure and formation energy", "method": {"name": "r²SCAN", "program": "dft", "known_error": "On alloys and other crystals with few anions or none in our tests, it missed measured formation enthalpies by 0.05 eV per atom and volumes by 1.5% on average. Its competing phases and elements may have used any of our builds. Put on one zero, their energies agreed within 0.13 meV per atom in nine of ten, but about one magnetic run in fifty ended in another state."}, "notes": ["A learned potential took the relaxation's first steps, and DFT finished it. No distortion of lower symmetry was looked for, except any that an order of spins or orbitals brings, so the crystal may be unstable against one.", "The hull is built from a list of measured and predicted phases of these elements, in the same method. Most of those were relaxed by a learned potential and then loosely by DFT, which in a few left the potential's cell as it was.", "In our tests the cohesive energies of 22 transition metals missed by 0.4 eV per atom on average, and a compound carries its elements' errors in proportion.", "The states at the Fermi level are averaged over about 0.1 eV.", "A label such as Ag1 counts that element's sites, in the structure's order.", "The formation energy is relative to fcc Ag and F₂ molecules.", "Our list of phases has no other structure of this formula, so none was compared."], "structure": {"cell": {"a": 4.865, "b": 13.767, "c": 2.909}, "sites": [["Ag", "2a", 0, 0, 0], ["Ag", "4i", 0, 0.3613, 0], ["Ag", "4j", 0, 0.1844, 0.5], ["F", "2c", 0.5, 0, 0.5]], "relaxed_in": "r²SCAN", "before_relaxation": {"source": "a calculated one from the Alexandria database", "space_group": "Cmmm", "cell": {"a": 4.921, "b": 13.819, "c": 3.002}, "sites": [["Ag", "2a", 0, 0, 0], ["Ag", "4i", 0, 0.3602, 0], ["Ag", "4j", 0, 0.184, 0.5], ["F", "2c", 0.5, 0, 0.5]]}}, "values": {"formation_energy_eV_per_atom": -0.337, "energy_above_hull_meV_per_atom": 87, "cohesive_energy_eV_per_atom": 2.87, "band_gap_eV": 0.0, "states_at_fermi_level_per_eV_per_atom": 0.23, "unenhanced_sommerfeld_coefficient_mJ_per_K2_per_mol_of_atoms": 0.54, "density_g_per_cm3": 9.52, "volume_Å3_per_atom": 16.24, "magnetic_order": "none", "dimensions_of_bonding": 3, "is_polar": false, "nearest_neighbours_Å": {"Ag–F": 2.4, "Ag–Ag": 2.84}, "neighbours": {"Ag1": "4 F at 2.83 Å and 10 Ag (2 at 2.91, 4 at 2.93 and 4 at 3.09 Å)", "Ag2": "2 F at 2.40 Å (75° apart) and 10 Ag at 2.84 to 3.09 Å", "Ag3": "12 Ag at 2.84 to 3.03 Å [anticuboctahedron]", "F": "8 Ag (4 at 2.40 and 4 at 2.83 Å) [distorted FAg₈ cube]"}, "lowest_mixture_of_other_formulas": [{"formula": "Ag2F", "space_group": "P-3m1", "share_of_atoms": 0.5, "formation_energy_eV_per_atom": -0.847, "structure_is_from": "the Materials Project"}, {"formula": "Ag", "share_of_atoms": 0.5}], "energy_above_that_mixture_meV_per_atom": 87}, "notes_on_the_results": {"notes": ["Through its 4 F, Ag1 shares edges with 8 Ag, and corners with 12 Ag (Ag–F–Ag 108 to 180°). Through its 2 F, Ag2 shares edges with 3 Ag, and corners with 8 Ag (Ag–F–Ag 75 to 180°).", "No lower state came from starting with parallel spins."]}, "run_times": {"relaxation_and_ground_state": ["The learned potential PET-MAD, first guess at the structure, which DFT may not use (6 atoms): 14 s on 4 vCPUs (AMD EPYC).", "r²SCAN single point, 5 runs (6 atoms): from 10 s (336 k-points, light settings) to 18 s (880 k-points) on 4 vCPUs (Intel Xeon), summing to 78 s.", "r²SCAN relaxation (6 atoms, 400 k-points, 6 steps): 24 s on 4 vCPUs (Intel Xeon).", "r²SCAN single point with band energies (6 atoms, 432 k-points, bands at 382 k-points): 9 s on 16 vCPUs (Intel Xeon).", "Together these used 10 vCPU-minutes."]}}